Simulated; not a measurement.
{"formula": "WMo3Se8", "space_group": "P-6m2", "property": "electric field gradients and quadrupole couplings", "method": {"name": "r²SCAN+rVV10", "program": "dft", "known_error": "In our tests on 74 crystals, 83 quadrupole couplings of various elements lay typically 10% from the measured ones, and within 25% four times in five, though small ones can be far off."}, "notes": ["The gradients are for atoms at rest. Vzz is the tensor's principal value of largest size. A coupling is the size of eQVzz/h, for the isotope's tabulated quadrupole moment Q (Stone, IAEA, INDC(NDS)-0833, 2021). A site's number counts its element's sites in the structure's order.", "Spin–orbit coupling is left out, which can move the gradients at and beside W. In our tests it moved some heavy elements' by next to nothing, and Bi's in Bi₂Se₃ by over half.", "We haven't compared a gradient at W with measurement, so the known error doesn't cover it."], "caution": "The crystal's structure or ground state is in some doubt; see the notes after the results.", "values": {"sites": {"W": {"Vzz_1e21_V_per_m2": -17.5, "asymmetry": 0.0}, "Mo1": {"Vzz_1e21_V_per_m2": -7.13, "asymmetry": 0.0, "Vzz_axis": "along c", "isotope": "95Mo", "quadrupole_coupling_size_MHz": 3.79, "highest_NQR_line_MHz": 1.14}, "Mo2": {"Vzz_1e21_V_per_m2": -7.13, "asymmetry": 0.0, "Vzz_axis": "along c", "isotope": "95Mo", "quadrupole_coupling_size_MHz": 3.79, "highest_NQR_line_MHz": 1.14}, "Se1": {"Vzz_1e21_V_per_m2": -10.5, "asymmetry": 0.0}, "Se2": {"Vzz_1e21_V_per_m2": -10.5, "asymmetry": 0.0}, "Se3": {"Vzz_1e21_V_per_m2": -8.46, "asymmetry": 0.0}, "Se4": {"Vzz_1e21_V_per_m2": -10.5, "asymmetry": 0.0}}}, "structure": {"cell": {"a": 3.304, "c": 26.215}, "sites": [["W", "1a", 0, 0, 0], ["Mo", "1b", 0, 0, 0.5], ["Mo", "2h", "1/3", "2/3", 0.2502], ["Se", "2g", 0, 0, 0.187], ["Se", "2g", 0, 0, 0.3135], ["Se", "2h", "1/3", "2/3", 0.0635], ["Se", "2h", "1/3", "2/3", 0.4368]], "relaxed_in": "r²SCAN+rVV10", "starting_structure": "an ordered model of a disordered alloy, made by putting other elements into a structure from the Materials Project or the Crystallography Open Database and relaxing it with the learned potential PET-OMat"}, "ground_state": {"method": "r²SCAN+rVV10", "program": "dft", "energy_above_hull_meV_per_atom": 0, "magnetic_order": "none"}, "notes_on_the_results": {"notes": ["By Löwdin's projections, Mo1's d orbitals hold 5.24 electrons, and dxy + dx²−y² − (dxz + dyz)/2 − dz² is +0.01, with z along the axis of Vzz; Mo2's d orbitals hold 5.24 electrons, and dxy + dx²−y² − (dxz + dyz)/2 − dz² is +0.01, with z along the axis of Vzz. These counts move charge from anions to cations, so they compare only between sites with like neighbours, and to about 0.03 electron. A positive imbalance makes Vzz more positive, but uneven p orbitals, which aren't counted, often outweigh it.", "The remaining notes are on the crystal's structure and ground state.", "At its size, the gap in r²SCAN+rVV10 is typically 20 to 40% too narrow, by our tests, and can be under half the real one."]}, "run_times": {"this_property": ["r²SCAN+rVV10 single point with electric field gradients (12 atoms, 242 k-points): 32 s on 4 vCPUs (AMD EPYC).", "r²SCAN+rVV10 single point (12 atoms, 242 k-points): 41 s on 4 vCPUs (AMD EPYC).", "Together these used 4.9 vCPU-minutes."]}}